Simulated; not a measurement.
{"formula": "SrIrP", "space_group": "P2_13", "property": "phonon-limited electrical resistivity", "method": {"name": "Harmonic phonons and their coupling to the electrons by linear response in r²SCAN, without spin–orbit coupling, and then the Boltzmann equation, whose result our own script scales to the converged plasma energy", "program": "dft", "known_error": "In our tests it gave 0.35 to 1.6 times the measured resistivities of 37 compounds, and typically 0.85 times."}, "notes": ["The mesh of phonons stands for a supercell 13 Å wide. The electrons' smearing of 0.4 eV, with which the phonons were calculated, can hide a weak charge-density wave. For the sums over the Fermi surface, the phonons and their coupling were interpolated onto a much denser mesh.", "The wire is a square one along an edge of the cubic cell, whose walls scatter every electron diffusely. Wires in other directions may differ: in our two tests on cubic metals, they gave up to 7% more in NiAl, and about twice as much in ReO₃.", "Spin–orbit coupling is left out, which may matter with Ir.", "In our tests on 20 superconductors, λ in r²SCAN was typically 1.5 times the value inferred from experiment."], "caution": "Some of these results are doubtful; see the notes after them.", "structure": {"cell": {"a": 6.341}, "sites": [["Sr", "4a", 0.1211, 0.1211, 0.1211], ["Ir", "4a", 0.4082, 0.4082, 0.4082], ["P", "4a", 0.84, 0.84, 0.84]], "relaxed_in": "r²SCAN", "starting_structure": "a calculated one from the Materials Project"}, "values": {"resistivity_300K_microohm_cm": 41, "resistivity_rise_300K_percent_per_K": 0.38, "resistivity_77K_microohm_cm": 5.9, "resistivity_of_8nm_wire_along_best_of_three_axes_300K_microohm_cm": 73, "current_weighted_mean_free_path_300K_nm": 9.6, "drude_lifetime_300K_fs": 18, "electronic_thermal_conductivity_by_wiedemann_franz_300K_W_per_m_K": 18, "plasma_energy_eV": 2.6, "root_mean_square_fermi_speed_1e6_m_per_s": 0.51, "states_of_both_spins_at_fermi_level_per_eV_per_atom": 0.21, "electron_phonon_coupling_lambda": 0.25, "transport_electron_phonon_coupling": 0.24, "phonon_energy_below_which_half_of_the_transport_coupling_lies_meV": 16, "phonon_energy_below_which_half_of_the_resistivity_at_77K_lies_meV": 11}, "ground_state": {"method": "r²SCAN", "program": "dft", "energy_above_hull_meV_per_atom": 0, "magnetic_order": "none"}, "notes_on_the_results": {"notes": ["In μΩ cm, the resistivity is 1207 times the transport coupling, λ_tr, over the square of the plasma energy in eV, times 0.92 for how fully 300 K excites the phonons, and times 0.99 for the rest: the current favours the states that scatter least, and the bands change within kT of the Fermi level. The rise with temperature and the value at 77 K are by Ziman's formula, which at 77 K lay 10 to 80% above the full Boltzmann equation in our tests.", "The mean free path isn't scaled to the converged plasma energy, and its convergence with the mesh for the Fermi surface wasn't checked. With an eighth of the points on the mesh for the Fermi surface, the resistivity comes out 1% lower, and the wire's differs by 1%. The full mesh's density of states is within 3% of the converged one. The phonons' own mesh wasn't refined."]}, "run_times": {"this_property": ["r²SCAN single point, 2 runs (12 atoms): 8 s (54 k-points) and 22 s (432 k-points) on 4 vCPUs (AMD EPYC).", "r²SCAN relaxation (12 atoms, 250 k-points, 2 steps): 9 s on 16 vCPUs (AMD EPYC).", "r²SCAN DFPT electron–phonon coupling with its ground state, Boltzmann resistivity and Eliashberg equations (12 atoms, 6×6×6 k-mesh, 2×2×2 q-mesh, 14×14×14 fine k- and q-mesh): 6.8 min on 60 vCPUs (Intel Xeon).", "Together these used 6.8 vCPU-hours."]}}